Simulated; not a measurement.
{"material": "amorphous SiO₂/largely crystalline HfO₂ with an oxide layer of 75% B and 25% Sn", "family": "dipole layers between amorphous silica and largely crystalline hafnia", "design": {"dopant": "Sn", "codopant": "B", "share": 75}, "added_cations_1e14_per_cm2": {"B": 5.44, "Sn": 1.81}, "method": "Learned potentials made this structure. NEP89 quenched the two films, and PET-MAD relaxed them, and then, with every mass set to 25 u, melted the middle of the stack at 5000 K, held it at 3200 K for 4.5 ps, cooled it to 1400 K in 9 ps and then to 100 K, and relaxed it. r²SCAN at 500 eV (PAW, Γ point, dipole correction) then relaxed it for up to 12 steps, towards 0.12 eV/Å. Atoms tagged 0 stayed where the potentials put them, and those tagged 2 moved as one body. The undoped stacks' and crystalline oxides' values were calculated beforehand in the DFT code, with the same PAW files. A threshold shift is the vacuum step of a blank, which is the same stack with a layer of HfO₂, less this stack's.", "check_against_measurements": "This method missed its check: for six elements, differences between mean shifts were 0.32 V off, where 0.25 was allowed and predicting no change gives 0.44. That supports a large change's direction, and not its size. The other quantities are unchecked. No measured shift was compared for B. No measured shift was compared for Sn.", "limits": "There is no silicon channel, gate metal or fixed charge, and the layer was put at the interface by hand. The potentials have no explicit long-range electrostatics. PET-MAD's energies favour large dipoles more than r²SCAN's do, so it probably exaggerates differences between layers. The slab's free faces can set its gap. The melt's height is fixed by an assumed volume for each oxide, which the added thickness mostly repeats.", "note": "This is one small glass. Its step scatters from glass to glass by 0.6 to 1.2 V, depending on the layer, so only the mean of many is a prediction. A state's shares are as the DFT code divides it among the atoms, and another division would give other shares.", "zero_of_the_shifts": "The blank only adds HfO₂ to HfO₂, which should shift nothing, yet its vacuum step lies 0.26 ± 0.05 V from that of the stack with no layer, for an unknown cause. So the zero of these shifts is unsure by about that much, and those from the blank were mostly more negative than the measured ones. This layer's mean shift is negative from the blank and positive from the stack with no layer, so the calculation doesn't show which way it moves a threshold.", "threshold_shift_of_all_cells_V": {"mean": -0.013, "standard_error": 0.08, "cells": 111, "mean_from_the_stack_with_no_layer": 0.24}, "r2SCAN": {"vacuum_step_hafnia_less_silica_eV": -1.816, "slab_gap_eV": 3.667, "highest_filled_state_shares": {"O": 0.95, "Si": 0.02, "Hf": 0.02, "B": 0.01, "Sn": 0.0}, "lowest_empty_state_shares": {"O": 0.55, "Si": 0.02, "Hf": 0.15, "B": 0.02, "Sn": 0.26}, "threshold_shift_V": 0.401, "largest_force_left_eV_per_angstrom": 0.102, "dopants": {"B": {"effective_coordination_number": 2.94, "oxygen_bond_angstrom": 1.369, "share_of_its_oxygens_on_Si": 0.29, "share_of_its_oxygens_on_Hf": 0.71}, "Sn": {"effective_coordination_number": 5.22, "oxygen_bond_angstrom": 2.05, "share_of_its_oxygens_on_Si": 0.27, "share_of_its_oxygens_on_Hf": 0.82}}, "Si_O_Si_bridges": 42, "oxygens_on_one_Si": 12, "O_O_bonds": 0}, "structure_from_the_learned_potentials": {"cell_angstrom": [10.5, 10.5, 29.0], "elements": "O O O O O Si Si O Si Si Si O Si Si O O O Si O Si Si O O Si Si Si O O O O O Si O O O O O O O O Si O O O Si O O O O O O O O Si O O O Si Si O Si Si Si O Si O Si O O O O O Hf O O O Hf O Hf O O O O O O O Hf O O O Hf Hf O O O O Hf O O O O O O Hf Hf O Hf O Hf O O Hf O O Hf Hf O O Hf O Hf O Hf O Hf O Hf O O Hf O Hf O O Hf O O O O O O O Hf Hf O B B B O B O Sn Sn B O O O O O O O O O B O", "tags": "101011000000111100101101001100010011001110100001010111001011010010110110211222221212112212212221212111111112222111222112211211122212121221211211111111111111111111111", "positions_angstrom": [[9.416, 7.386, 10.271], [6.463, 9.793, 5.385], [5.121, 1.664, 15.996], [7.145, 3.904, 5.766], [2.457, 8.579, 13.333], [9.329, 0.776, 9.14], [5.062, 9.721, 6.223], [4.737, 3.018, 6.309], [2.286, 0.317, 6.302], [1.471, 7.931, 7.572], [6.609, 5.971, 8.658], [3.157, 4.156, 8.039], [5.436, 1.168, 12.068], [8.631, 6.07, 10.796], [1.201, 8.152, 9.16], [3.981, 1.603, 11.444], [5.326, 6.929, 8.284], [5.747, 4.28, 6.5], [8.693, 6.117, 12.419], [3.699, 2.698, 7.499], [0.074, 8.533, 10.266], [4.622, 4.086, 10.614], [3.79, 0.089, 5.666], [3.429, 4.9, 11.456], [8.681, 3.822, 6.334], [6.807, 9.943, 8.652], [9.897, 9.977, 9.919], [5.513, 10.078, 12.107], [4.597, 8.189, 6.113], [6.177, 4.528, 8.051], [0.676, 4.201, 8.678], [4.766, 2.526, 10.234], [8.748, 3.639, 7.954], [8.982, 10.395, 5.446], [2.772, 3.942, 12.522], [7.086, 6.012, 10.214], [1.889, 9.407, 7.014], [8.011, 6.479, 7.937], [9.764, 2.159, 9.859], [7.695, 0.748, 9.042], [2.119, 4.124, 9.31], [4.516, 2.015, 8.718], [7.697, 1.743, 15.227], [9.978, 0.842, 7.662], [9.97, 1.032, 6.046], [5.452, 10.163, 7.762], [8.366, 7.775, 5.623], [2.151, 2.755, 10.176], [2.732, 6.909, 7.319], [0.777, 8.547, 11.724], [0.962, 0.732, 5.438], [2.276, 2.384, 14.411], [6.202, 1.955, 10.857], [9.496, 5.907, 13.803], [9.45, 2.54, 5.687], [2.49, 1.681, 7.176], [6.168, 7.6, 12.27], [7.912, 9.303, 5.964], [6.652, 9.01, 11.665], [6.67, 9.077, 10.036], [9.066, 6.73, 6.678], [5.134, 6.738, 13.129], [4.341, 6.862, 6.974], [4.889, 5.607, 6.069], [6.258, 1.154, 14.898], [9.337, 5.275, 5.996], [9.75, 3.652, 9.22], [8.012, 9.31, 12.511], [0.046, 7.358, 7.008], [2.422, 5.391, 10.274], [9.294, 4.677, 10.364], [7.828, 9.237, 7.598], [9.497, 9.476, 22.075], [3.719, 4.292, 17.817], [8.974, 4.48, 17.536], [0.11, 0.726, 21.796], [6.829, 7.725, 23.166], [5.677, 2.476, 23.605], [4.238, 2.474, 22.086], [2.869, 9.467, 23.548], [1.69, 6.378, 19.254], [0.425, 5.976, 23.611], [4.019, 6.224, 12.137], [5.678, 5.979, 23.605], [3.482, 9.404, 15.414], [9.254, 10.372, 15.151], [6.83, 4.226, 23.171], [2.868, 5.97, 23.559], [4.02, 9.538, 19.943], [0.111, 4.224, 21.799], [9.495, 2.476, 22.078], [5.344, 5.454, 18.238], [2.832, 0.724, 21.6], [5.358, 4.224, 21.79], [2.869, 2.466, 23.564], [4.41, 7.396, 17.666], [9.496, 5.976, 22.074], [1.653, 8.978, 19.026], [0.426, 2.473, 23.615], [3.456, 2.467, 19.937], [6.512, 4.194, 19.126], [0.151, 2.593, 12.801], [9.48, 6.021, 20.003], [5.18, 8.643, 16.263], [3.2, 2.986, 16.082], [8.78, 4.836, 14.84], [8.217, 6.007, 16.391], [5.359, 7.722, 21.78], [4.24, 5.972, 22.085], [2.835, 7.712, 21.6], [8.116, 2.48, 23.543], [0.07, 7.679, 19.367], [3.454, 1.305, 17.503], [7.119, 6.701, 18.263], [1.578, 7.721, 23.185], [1.576, 4.221, 23.191], [8.085, 4.226, 21.586], [1.821, 0.126, 12.271], [8.426, 4.343, 19.469], [8.085, 0.73, 21.586], [6.826, 0.726, 23.169], [4.191, 5.969, 19.912], [8.352, 0.286, 19.36], [8.117, 9.476, 23.536], [1.93, 2.124, 12.127], [9.688, 9.486, 19.965], [10.379, 2.507, 17.785], [2.833, 4.214, 21.607], [0.427, 9.474, 23.612], [4.242, 9.472, 22.077], [9.955, 2.083, 15.687], [1.578, 0.722, 23.187], [9.27, 7.267, 14.745], [0.113, 7.726, 21.791], [2.51, 4.33, 19.493], [5.678, 9.476, 23.599], [8.117, 5.98, 23.538], [7.021, 7.79, 15.791], [8.088, 7.724, 21.584], [4.453, 7.691, 14.31], [9.057, 2.447, 19.83], [5.356, 0.726, 21.784], [2.692, 0.65, 19.427], [0.488, 3.433, 14.503], [5.715, 1.781, 13.52], [7.852, 7.88, 18.33], [5.498, 4.992, 15.122], [1.676, 9.314, 12.438], [1.011, 1.149, 18.617], [3.36, 8.645, 14.306], [9.176, 7.63, 17.82], [3.225, 7.767, 19.369], [8.104, 8.943, 14.48], [4.636, 0.841, 17.03], [6.254, 5.191, 16.29], [0.736, 3.788, 19.117], [4.36, 4.303, 15.163], [7.408, 9.089, 18.705], [1.333, 3.506, 16.523], [0.489, 5.346, 13.789], [6.305, 10.035, 14.886], [5.272, 10.245, 17.429], [5.939, 5.624, 13.979], [8.946, 1.174, 15.429], [8.841, 1.062, 17.715]]}, "structure_after_r2SCAN": {"cell_angstrom": [10.5, 10.5, 29.0], "elements": "O O O O O Si Si O Si Si Si O Si Si O O O Si O Si Si O O Si Si Si O O O O O Si O O O O O O O O Si O O O Si O O O O O O O O Si O O O Si Si O Si Si Si O Si O Si O O O O O Hf O O O Hf O Hf O O O O O O O Hf O O O Hf Hf O O O O Hf O O O O O O Hf Hf O Hf O Hf O O Hf O O Hf Hf O O Hf O Hf O Hf O Hf O Hf O O Hf O Hf O O Hf O O O O O O O Hf Hf O B B B O B O Sn Sn B O O O O O O O O O B O", "tags": "101011000000111100101101001100010011001110100001010111001011010010110110211222221212112212212221212111111112222111222112211211122212121221211211111111111111111111111", "positions_angstrom": [[9.404, 7.427, 10.268], [6.463, 9.793, 5.385], [4.954, 1.815, 15.894], [7.145, 3.904, 5.766], [2.465, 8.702, 13.234], [9.302, 0.807, 9.125], [5.062, 9.721, 6.223], [4.737, 3.018, 6.309], [2.286, 0.317, 6.302], [1.471, 7.931, 7.572], [6.609, 5.971, 8.658], [3.157, 4.156, 8.039], [5.511, 1.322, 12.028], [8.619, 6.109, 10.774], [1.189, 8.178, 9.155], [4.034, 1.732, 11.448], [5.326, 6.929, 8.284], [5.747, 4.28, 6.5], [8.655, 6.177, 12.396], [3.699, 2.698, 7.499], [0.052, 8.579, 10.238], [4.649, 4.195, 10.519], [3.79, 0.089, 5.666], [3.484, 5.019, 11.382], [8.681, 3.822, 6.334], [6.807, 9.943, 8.652], [9.848, 10.0, 9.893], [5.592, 10.235, 12.068], [4.597, 8.189, 6.113], [6.177, 4.528, 8.051], [0.676, 4.201, 8.678], [4.79, 2.623, 10.195], [8.748, 3.639, 7.954], [8.982, 10.395, 5.446], [2.875, 4.072, 12.488], [7.068, 6.046, 10.217], [1.889, 9.407, 7.014], [8.011, 6.479, 7.937], [9.747, 2.18, 9.861], [7.669, 0.774, 9.022], [2.119, 4.166, 9.302], [4.516, 2.015, 8.718], [7.574, 1.875, 15.365], [9.978, 0.842, 7.662], [9.97, 1.032, 6.046], [5.452, 10.163, 7.762], [8.366, 7.775, 5.623], [2.166, 2.824, 10.199], [2.732, 6.909, 7.319], [0.747, 8.673, 11.692], [0.962, 0.732, 5.438], [2.179, 2.56, 14.392], [6.246, 2.106, 10.807], [9.464, 6.041, 13.775], [9.45, 2.54, 5.687], [2.49, 1.681, 7.176], [6.224, 7.758, 12.357], [7.912, 9.303, 5.964], [6.703, 9.129, 11.662], [6.692, 9.089, 10.041], [9.066, 6.73, 6.678], [5.129, 6.861, 13.093], [4.341, 6.862, 6.974], [4.889, 5.607, 6.069], [6.172, 1.306, 14.886], [9.337, 5.275, 5.996], [9.745, 3.672, 9.22], [8.066, 9.451, 12.497], [0.046, 7.358, 7.008], [2.425, 5.461, 10.227], [9.289, 4.718, 10.348], [7.828, 9.237, 7.598], [9.275, 9.706, 22.012], [3.556, 4.502, 17.766], [8.813, 4.637, 17.496], [-0.113, 0.956, 21.732], [6.606, 7.956, 23.103], [5.455, 2.706, 23.542], [4.015, 2.704, 22.022], [2.647, 9.698, 23.485], [1.514, 6.601, 19.196], [0.202, 6.207, 23.548], [4.096, 6.371, 12.002], [5.455, 6.21, 23.542], [3.419, 9.535, 15.334], [9.131, 10.492, 15.213], [6.607, 4.457, 23.108], [2.645, 6.201, 23.496], [3.844, 9.753, 19.874], [-0.112, 4.455, 21.736], [9.272, 2.707, 22.015], [5.179, 5.665, 18.175], [2.61, 0.955, 21.537], [5.135, 4.454, 21.726], [2.646, 2.697, 23.501], [4.26, 7.605, 17.615], [9.273, 6.207, 22.011], [1.472, 9.195, 18.964], [0.203, 2.704, 23.552], [3.292, 2.694, 19.883], [6.326, 4.409, 19.084], [0.15, 2.766, 12.731], [9.285, 6.251, 19.94], [5.097, 8.812, 16.216], [3.069, 3.199, 16.064], [8.759, 4.956, 14.813], [8.103, 6.15, 16.323], [5.136, 7.953, 21.717], [4.018, 6.202, 22.022], [2.612, 7.942, 21.536], [7.894, 2.71, 23.48], [-0.118, 7.902, 19.312], [3.304, 1.51, 17.442], [6.963, 6.88, 18.183], [1.355, 7.952, 23.121], [1.353, 4.451, 23.128], [7.863, 4.456, 21.523], [1.795, 0.264, 12.239], [8.238, 4.556, 19.422], [7.862, 0.96, 21.523], [6.604, 0.957, 23.106], [4.015, 6.193, 19.85], [8.129, 0.488, 19.28], [7.894, 9.707, 23.473], [1.961, 2.269, 12.161], [9.474, 9.705, 19.897], [10.228, 2.727, 17.744], [2.61, 4.444, 21.544], [0.204, 9.704, 23.549], [4.02, 9.703, 22.014], [9.854, 2.208, 15.675], [1.355, 0.952, 23.124], [9.187, 7.394, 14.708], [-0.109, 7.957, 21.727], [2.334, 4.556, 19.432], [5.455, 9.706, 23.535], [7.895, 6.21, 23.475], [6.931, 7.933, 15.727], [7.865, 7.954, 21.52], [4.402, 7.784, 14.274], [8.863, 2.66, 19.763], [5.133, 0.956, 21.72], [2.532, 0.874, 19.367], [0.351, 3.565, 14.469], [5.786, 1.954, 13.472], [7.698, 8.056, 18.22], [5.398, 5.134, 15.084], [1.656, 9.446, 12.376], [0.855, 1.377, 18.587], [3.328, 8.755, 14.237], [9.026, 7.799, 17.74], [3.044, 7.987, 19.288], [8.032, 9.082, 14.452], [4.468, 1.02, 16.947], [6.136, 5.339, 16.257], [0.562, 4.023, 19.071], [4.236, 4.491, 15.127], [7.251, 9.276, 18.558], [1.195, 3.714, 16.478], [0.457, 5.487, 13.77], [6.217, 10.184, 14.85], [5.106, 10.434, 17.364], [5.892, 5.714, 13.938], [8.824, 1.288, 15.534], [8.707, 1.237, 17.661]]}, "run_times": ["melt and quench of 2 cells with the learned potential PET-MAD, 64 runs (165 atoms): 3,891 to 7,274 s each on 4 vCPUs (AMD EPYC).", "r²SCAN relaxation, 127 runs (165 atoms): 132 to 909 s each on 16 vCPUs (AMD EPYC, Intel Xeon).", "HSE06 single point, 4 runs (165 atoms): 714 to 772 s each on 16 vCPUs (Intel Xeon)."]}